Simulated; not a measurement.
{"formula": "Hg2ZnTe3", "space_group": "Cc", "property": "point defect", "of": {"defect": "interstitial H"}, "method": {"name": "HSE06 supercell at one k-point, with the atoms held where r²SCAN+rVV10 left them after a search in PBEsol, and corrected for its size", "program": "VASP 6.6.1, with our DFT code for the band gap and the permittivities, and pydefect 0.10.1 for the correction", "known_error": "Hydrogen's levels were 0.09 eV from measured ones on average in eight semiconductors."}, "notes": ["Charges from +1 to −1 were calculated, in a supercell of 48 atoms whose images lie 11.9 Å apart. There, at one mean-value k-point, away from Γ, VASP relaxed eleven defect structures with PBEsol, and then, with r²SCAN+rVV10, the best at each charge that the defect held. A relaxation stops, often at its first step in the second functional, once it is predicted to gain under 4 meV more in the first or 8 meV in the second, and that gain is counted. One that runs out of steps may have up to 50 meV left. The size correction (after Kumagai and Oba) uses a static permittivity of 16.3 to 16.6 by axis, from our DFT code's perturbation theory with r²SCAN. That functional gives this crystal a direct gap of only 0.23 eV, so the permittivity is a rough one, from a coarse k-mesh that avoids the points of high symmetry.", "A shallow level's depth isn't the hybrid's own, since the model takes its mass and permittivity from the study in r²SCAN.", "The remaining notes are on the crystal's structure and ground state.", "With spin–orbit coupling a gap in r²SCAN+rVV10 is usually too narrow, so it needn't be nearer the real one than the gap without."], "caution": "Some of these results are doubtful; see the notes after them.", "values": {"host_band_gap_eV": 0.66, "stable_charges": [1, 0], "transition_levels": [{"charges": "+1/0", "above_valence_band_eV": 0.66, "below_conduction_band_eV": 0.0, "kind": "shallow donor"}]}, "structure": {"cell": {"a": 7.79, "b": 13.539, "c": 7.785, "beta": 109.25}, "sites": [["Hg", "4a", 0, 0.0847, 0], ["Hg", "4a", 0.0037, 0.2551, 0.4996], ["Zn", "4a", 0.0009, 0.42, 0.9984], ["Te", "4a", 0.1163, 0.4261, 0.3588], ["Te", "4a", 0.1212, 0.2603, 0.8824], ["Te", "4a", 0.1428, 0.0846, 0.3833]], "relaxed_in": "r²SCAN+rVV10", "starting_structure": "a calculated one from the Alexandria database"}, "ground_state": {"method": "r²SCAN+rVV10", "program": "our DFT code", "energy_above_hull_meV_per_atom": 5, "magnetic_order": "none"}, "notes_on_the_results": {"notes": ["VASP then ran HSE06 on two of the defect's structures and on the perfect cell, with the atoms held. Those are the states that were stable in r²SCAN or might become so, and the hybrid hasn't tested any other charge. The valence-band top is the perfect cell's highest level, moved by r²SCAN's step from its k-point to the true top, and the gap of 0.7 eV is HSE06's by our DFT code. Spin–orbit coupling is left out, and may narrow that gap by up to a few tenths of an eV.", "As the Fermi level rises through the gap, the defect's charge goes from +1 to 0. (+1/0) is shallow: no deeper state of its electron was found, and a hydrogen-like model with a calculated band mass of 0.057 free-electron masses binds it by under 0.01 eV. No negative state was found to be stable in the gap.", "Counting from the valence-band top, the study from r²SCAN+rVV10's energies, in the same gap, has (+1/0) shallow, under 0.01 eV from the conduction-band bottom by a hydrogen-like model.", "At a charge of +1, it has 1 Te at 1.69 Å.", "Only its likeliest places were calculated, so a lower one may have been missed. With so narrow a gap in r²SCAN the bands are far from parabolic, so the band mass is rough, and so is a shallow level's depth. Only the nearest neighbours are listed, so longer bonds may be left out.", "The remaining notes are on the crystal's structure and ground state.", "In r²SCAN+rVV10, a gap as narrow as this crystal's is often half the real one, or less."]}, "run_times": {"this_property": ["Our DFT code, r²SCAN single point, 2 runs (12 atoms): 32 s (3×3×3 k-mesh) and 72 s (108 k-points) on 4 vCPUs (Intel Xeon).", "Our DFT code, r²SCAN single point with band energies, 4 runs (12 atoms): from 21 s (60 k-points, bands at 4 k-points) to 75 s (4×4×4 k-mesh, bands at 94 k-points) on 4 vCPUs, summing to 2.6 min.", "Our DFT code, HSE06 single point (12 atoms, 36 k-points): 1.7 min on 16 vCPUs (AMD EPYC).", "Our DFT code, HSE06 single point with band energies (12 atoms, 36 k-points, bands at 5 k-points): 4.6 min on 16 vCPUs (Intel Xeon).", "Our DFT code, r²SCAN DFPT permittivity and Born charges with their ground state (12 atoms, 3×3×3 k-mesh): 14 min on 4 vCPUs (AMD EPYC 9R45).", "Our DFT code, r²SCAN DFPT Γ-point phonons with their ground state (12 atoms, 3×3×3 k-mesh): 3.7 min on one H100 GPU.", "pydefect, finite-size charge corrections, 13 runs: 2 s each on 4 vCPUs, summing to 26 s.", "Its runs, timed or not, include those on the perfect crystal, and the semilocal search for the defect's structures."]}}